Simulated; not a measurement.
{"formula": "ZnGaAlO4", "space_group": "Imma", "property": "point defect", "of": {"defect": "Li on Zn's site"}, "method": {"name": "DD-RSH-CAM supercell at one k-point, with the atoms held where r²SCAN left them after a search in PBEsol, and corrected for its size", "program": "VASP 6.6.1, with our DFT code for the band gap and the permittivities, and pydefect 0.10.1 for the correction", "known_error": "Four deep acceptors' levels were 0.4 to 1.2 eV deeper than measured."}, "notes": ["Charges from +1 to −1 were calculated, in a supercell of 84 atoms whose images lie 10.0 Å apart. There, at one mean-value k-point, away from Γ, VASP relaxed nine defect structures with PBEsol, and then, with r²SCAN, the best at each charge that the defect held. A relaxation stops, often at its first step in the second functional, once it is predicted to gain under 4 meV more in the first or 8 meV in the second, and that gain is counted. One that runs out of steps may have up to 50 meV left. The size correction (after Kumagai and Oba) uses a static permittivity of 9.4 to 9.7 by axis.", "This Li has no valence electron left to give once the defect's charge is −1, so at +1 the further holes are on the host's atoms. Only the nearest neighbours are listed, so longer bonds may be left out.", "The remaining notes are on the crystal's structure and ground state.", "The gap in r²SCAN is typically 20 to 30% too narrow, by our tests."], "caution": "Some of these results are doubtful; see the notes after them.", "values": {"host_band_gap_eV": 6.78, "stable_charges": [1, 0, -1], "further_charges_may_be_stable": true, "transition_levels": [{"charges": "+1/0", "above_valence_band_eV": 1.59, "below_conduction_band_eV": 5.19}, {"charges": "0/-1", "above_valence_band_eV": 1.82, "below_conduction_band_eV": 4.96}]}, "structure": {"cell": {"a": 5.76, "b": 5.835, "c": 8.22}, "sites": [["Zn", "4e", 0, 0.25, 0.6266], ["Ga", "4a", 0, 0, 0], ["Al", "4c", 0.25, 0.25, 0.25], ["O", "8h", 0, 0.0309, 0.2414], ["O", "8i", 0.2298, 0.25, 0.0176]], "relaxed_in": "r²SCAN", "starting_structure": "a calculated one from the Alexandria database"}, "ground_state": {"method": "r²SCAN", "program": "our DFT code", "energy_above_hull_meV_per_atom": 8, "magnetic_order": "none"}, "notes_on_the_results": {"notes": ["VASP then ran DD-RSH-CAM on three of the defect's structures and on the perfect cell, with the atoms held. Those are the states that were stable in r²SCAN or might become so, and the hybrid hasn't tested any other charge. The valence-band top is the perfect cell's highest level, moved by r²SCAN's step from its k-point to the true top, and the gap of 6.8 eV is DD-RSH-CAM's by our DFT code. DD-RSH-CAM's share of exact exchange falls from 100% at short range to 28% at long range, which is the inverse of the crystal's electronic permittivity, and is half way between at 0.3 Å.", "As the Fermi level rises through the gap, the defect's charge goes from +1 to 0, then −1. (+1/0) lies 1.59 eV above the valence-band top and 5.19 eV below the conduction-band bottom. (0/−1) lies 1.82 eV above the valence-band top and 4.96 eV below the conduction-band bottom.", "Counting from the valence-band top, the study from r²SCAN's energies, in HSE06's gap of 5.1 eV, has (0/−1) at 1.01 eV. That puts (0/−1) 4.09 eV below HSE06's conduction-band bottom. That study's energy at a charge of 0 isn't plain r²SCAN's, whose self-interaction tends to spread a carrier. The trapped hole's energy is taken from its orbital, as calculated in the same structure without that carrier.", "At a charge of −1, it has 4 O at 1.95 to 1.99 Å, where Zn had 4 O at 1.96 Å. At a charge of 0, with one unpaired electron and 74% of the atoms' spin on one O, it has 4 O at 1.91 to 2.27 Å, where Zn had 4 O at 1.96 Å. At a charge of +1, it has 4 O at 1.89 to 2.03 Å, where Zn had 4 O at 1.96 Å, and 2 O atoms have moved 0.6 to 0.7 Å off their sites, and two O have formed a bond of 1.56 Å.", "At a charge of +1, DD-RSH-CAM leaves a force of 1.6 eV/Å, net of any in the perfect cell, on an atom, so that state might gain up to some tenths of an eV by relaxing. With self-interaction taken out, the study in r²SCAN traps a hole 1.01 eV from the valence-band top, at a charge of 0. Methods can differ by half an eV or more on such a carrier, even on one structure.", "No starting structure put a second hole into the first one's distortion, so a state with two may lie lower than any here, which would deepen its level or add one.", "The charge 0 is stable by only 0.11 eV, which is within this method's error, so it may not be stable at all. In the study in r²SCAN, the last hole at a charge of +1 is bound hardly more deeply, if at all, than one that traps itself in the perfect crystal, which gains 0.31 eV with its self-interaction avoided. So it may belong or pass to the host, and that charge may not be stable. In our tests on nine oxides of Zn, Cd or main-group metals, DD-RSH-CAM's gap was always wider than the measured one, by 0.7 eV on average. So this gap may be too wide, and levels may lie nearer one edge or both than is given."]}, "run_times": {"this_property": ["Our DFT code, r²SCAN DFPT permittivity and Born charges with their ground state (14 atoms, 4×4×4 k-mesh, further k-points of its own for the field's response): 10 s on 16 vCPUs (AMD EPYC).", "Our DFT code, RPA@r²SCAN dielectric matrix at one q-point with its ground state (14 atoms, 4 k-points, 1,240 empty bands, 150 eV screening cutoff): 10 s on 16 vCPUs (AMD EPYC).", "Our DFT code, DD-RSH-CAM single point (14 atoms, 48 k-points): 13 s on 16 vCPUs (AMD EPYC 9R45).", "Our DFT code, DD-RSH-CAM's screened stand-in single point with band energies (14 atoms, 48 k-points, bands at 2 k-points): 32 s on 16 vCPUs (Intel Xeon).", "Our DFT code, r²SCAN single point (14 atoms, 4×4×4 k-mesh): 5 s on 4 vCPUs (Intel Xeon 6975P-C).", "Our DFT code, HSE06 single point with band energies (14 atoms, 48 k-points, bands at 2 k-points): 25 s on 16 vCPUs (Intel Xeon).", "Our DFT code, r²SCAN single point with band energies (14 atoms, 5×5×5 k-mesh, bands at 4 k-points): 9 s on 4 vCPUs (Intel Xeon 6975P-C).", "Our DFT code, r²SCAN DFPT Γ-point phonons, permittivity and Born charges with their ground state (14 atoms, 4×4×4 k-mesh, further k-points of its own for the field's response): 63 s on 4 vCPUs (Intel Xeon 6975P-C).", "pydefect, finite-size charge corrections, 14 runs: 2 to 3 s each on 4 vCPUs (AMD EPYC), summing to 35 s.", "Its runs, timed or not, include those on the perfect crystal, and the semilocal search for the defect's structures."]}}